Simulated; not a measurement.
{"formula": "PtSe2", "space_group": "P-3m1", "property": "relaxed structure and ground state", "method": {"name": "BEEF-vdW", "program": "VASP 6.6.1", "in_general": "The crystal is relaxed with density functional theory in VASP, a plane-wave PAW code, using BEEF-vdW, a nonlocal van der Waals functional that was trained on molecules, solids and surfaces, with spin. DFT starts from a learned potential's guess (PET-MAD or PET-OMat) where that lies near the starting structure, and from the starting structure too where the guess goes far. A few collinear magnetic orders are tried wherever a moment survives, and the relaxation keeps the starting symmetry unless such an order lowers it. All this is at 0 K, for perfectly ordered crystals, without zero-point energy, spin–orbit coupling or a Hubbard U. VASP gives the energies, forces and stresses, and our own optimiser moves the atoms and the cell, with the stress corrected for the finite cutoff."}, "structure": {"cell": {"a": 3.771, "c": 5.994}, "sites": [["Pt", "1a", 0, 0, 0], ["Se", "2d", "1/3", "2/3", 0.2214]], "relaxed_in": "BEEF-vdW", "starting_structure": "a measured one from the Crystallography Open Database", "before_relaxation": {"space_group": "P-3m1", "cell": {"a": 3.731, "c": 5.072}, "sites": [["Pt", "1a", 0, 0, 0], ["Se", "2d", "1/3", "2/3", 0.25]]}}, "values": {"volume_Å3_per_atom": 24.61, "density_g_per_cm3": 7.94, "formation_energy_eV_per_atom": -0.347, "band_gap_eV": 0.46, "least_direct_gap_eV": 0.73, "magnetic_order": "none"}, "measured": ["Measured at an unlisted temperature: a = 3.731 Å and c = 5.072 Å (Zeitschrift für Physikalische Chemie, Abteilung B: Chemie der Elementarprozesse, Aufbau der Materie 2, 349, 1929; COD 1539198). Cells that old were often given in kX units, and so may be 0.2% too short. The relaxed volume is 20.7% larger. In the measured cell, the relaxed fractional coordinates put every atom within 0.15 Å of its measured place."], "notes_on_the_results": {"notes": ["Relaxed PtSe₂: space group P-3m1, 3 atoms in the primitive cell, 24.61 Å³ per atom, 7.94 g/cm³", "Neighbours: Pt has 6 Se at 2.55 Å [PtSe₆ octahedron, angles 85 to 95°]. Se has 3 Pt at 2.55 Å. The shortest Pt–Pt distance is 3.77 Å.", "The strongest bonds, judged by their lengths, form layers, and the shortest contact between those is Se–Se at 3.99 Å.", "Formation energy: −0.347 eV per atom, from fcc Pt (space group Fm-3m, ferromagnetic in BEEF-vdW, unlike the real metal) and trigonal Se (space group P3_121).", "Magnetism: no moments survive from a start with parallel spins.", "Band gap (BEEF-vdW): 0.46 eV, indirect, from a point near k = (0.03, 0.1, 0.03) to a point near k = (0, 0.26, 0.32). The least direct gap is 0.73 eV, at a point near k = (0, 0.24, 0.26). Here k is in the reciprocal axes of the conventional cell."]}, "run_times": {"this_calculation": ["VASP, BEEF-vdW single point, 2 runs (3 atoms): 26 s (100 k-points, spin-polarised, light settings) and 30 s (384 k-points) on 16 vCPUs (AMD EPYC).", "The learned potential PET-OMat, finite-difference Hessian to precondition DFT's relaxation, 3 runs (3 atoms): 8 to 10 s each on 4 vCPUs (AMD EPYC), summing to 27 s.", "VASP, BEEF-vdW relaxation, 3 runs (3 atoms): from 94 s (144 k-points, 6 steps) to 1.7 min (144 k-points, 8 steps) on 16 vCPUs, summing to 5.0 min.", "VASP, BEEF-vdW single point with band energies (3 atoms, 384 k-points, bands at 248 k-points): 41 s on 16 vCPUs (Intel Xeon).", "Together these used 1.8 vCPU-hours."]}}